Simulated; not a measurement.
{"formula": "AuIn4", "space_group": "Ccce", "property": "optical response and colour of a metal", "method": {"name": "r²SCAN", "program": "dft", "known_error": "In our tests on 21 metals, its reflectance near 633 nm missed the measured one by 4 percentage points in the median, but by 19 to 28 in copper, TiN and AuAl₂, and in an earlier test by 38 in VN."}, "notes": ["The spectrum is that of independent particles, without local fields or spin–orbit coupling. The free electrons' damping isn't calculated, but taken as 0.1 eV. The transitions between bands are smeared by 0.1 eV, and their lifetimes, which would smooth peaks and dips, are left out.", "A reflectance is a flat surface's at normal incidence, and the colour is that of its mirror reflection in daylight. They and ε are means over polarisations. The film is free-standing and has that mean ε, and the sunlight is AM1.5G. The sphere is far smaller than the wavelength, and a value for a range is a mean over photon energy.", "r²SCAN puts the filled d bands of Au too high, so any transitions from them begin too low, in a true metal by some tenths of an eV.", "The lowest plasmon is taken as the first energy at which ε₁ rises through zero with an ε₂ under 2, or under 5 if that zero is sharp. The strongest peak of energy loss can lie far higher. Over 8 eV ε₁ often grazes zero, so the plasmon can be many eV wide, and another zero could have counted. Its energy hasn't been tested against measurement."], "structure": {"origin_choice": 2, "cell": {"a": 6.347, "b": 12.293, "c": 6.37}, "sites": [["Au", "4a", 0, 0.25, 0.25], ["In", "16i", 0.179, 0.1165, 0.5714]], "relaxed_in": "r²SCAN", "starting_structure": "a calculated one from the Alexandria database"}, "values": {"unscreened_plasma_energy_of_free_electrons_eV": 6.59, "least_unscreened_plasma_energy_over_polarisations_eV": 6.14, "polarisation_of_plasmon_and_onset": "along a", "lowest_plasmon_eV": 10.72, "interband_onset_eV": null, "reflectance_percent": {"450 nm": 83, "550 nm": 83, "633 nm": 83, "650 nm": 82}, "permittivity_at_633_nm": {"ε1": -33, "ε2": 24}, "interband_ε2": {"0.5 eV": 140, "0.75 eV": 88, "1 eV": 58, "1.25 eV": 44, "1.5 eV": 43, "2 eV": 22, "3 eV": 6.2, "5 eV": 2.0}, "plasmonic_quality_−ε1/ε2_at_633_nm": 1.4, "colour_CIELAB": {"L*": 93, "a*": 0, "b*": 0, "C*": 0}, "sunlight_absorbed_by_an_opaque_piece_percent": 18, "daylight_through_a_10_nm_film_percent": 15, "width_of_hyperbolic_range_eV": 0.0, "absorption_of_a_small_sphere_in_water_um2_per_um3": {"400 to 700 nm": 7.0, "700 to 1350 nm": 2.0}, "mean_interband_ε2_from_800_to_2500_nm": 68}, "ground_state": {"method": "r²SCAN", "program": "dft", "energy_above_hull_meV_per_atom": 32, "magnetic_order": "none"}, "notes_on_the_results": {"notes": ["The free electrons' plasma energy is 6.59 eV (7.1 along a, 6.1 along b and 6.4 along c). The plasmon is given for light polarised along a, where the crystal conducts best. With the transitions between bands, the lowest plasmon lies at 10.72 eV, where that polarisation's ε₁ rises through zero and ε₂, with the free electrons' part, is 0.61.", "For light polarised along a, the ε₂ of the transitions between bands is already over 1 at 0.3 eV, the lowest energy that is looked at, so no onset is given. A clear window, in which it stays under 1 just above the plasmon, is looked for only where the plasmon lies under 5 eV.", "The absorption of a small sphere of it in water has no strong, clear peak between 0.5 and 5 eV, but rises to 225 μm² per μm³ by 5 eV. The sphere's plasmon needs ε₁ near −3.5 and a small ε₂."]}, "run_times": {"this_property": ["r²SCAN single point with independent-particle optics (10 atoms, 300 k-points, 142 bands, k·p interpolation between the k-points): 2.4 min on 4 vCPUs (AMD EPYC)."]}}